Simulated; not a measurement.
{"formula": "MnPS3", "space_group": "C2/m", "property": "relaxed structure and ground state", "method": {"name": "B3LYP", "program": "dft", "in_general": "The crystal is relaxed with density functional theory in a plane-wave PAW code, using B3LYP, a hybrid functional that was fitted to molecules, with a fifth of exact exchange, with spin. DFT starts from a learned potential's guess (PET-MAD or PET-OMat) where that lies near the starting structure, and from the starting structure too where the guess goes far. A few collinear magnetic orders are tried wherever a moment survives, and the relaxation keeps the starting symmetry unless such an order lowers it. All this is at 0 K, for perfectly ordered crystals, without zero-point energy, spin–orbit coupling, a Hubbard U or long-range dispersion forces. Here r²SCAN relaxes each crystal first and searches its magnetic orders. B3LYP then relaxes it again on a coarser k-mesh, and its energy is corrected to the usual mesh by the change that r²SCAN shows between the two. In HSE06, where we tested it, that leaves an error of about 2 meV per atom in an insulator, and up to 20 in a metal. Where both functionals give a crystal no moments and a gap of over 0.15 eV, and r²SCAN shows that the coarser mesh displaces its structure, that is corrected in the same way."}, "caution": "Some of these results are doubtful; see the notes after them.", "values": {"volume_Å3_per_atom": 35.93, "density_g_per_cm3": 1.68, "formation_energy_eV_per_atom": -0.681, "band_gap_eV": 3.55, "least_direct_gap_eV": 3.55, "magnetic_order": "antiferromagnetic", "net_spin_moment_μB_per_formula_unit": 0.0, "largest_atomic_spin_moment_μB": 4.46}, "structure": {"cell": {"a": 6.192, "b": 10.724, "c": 11.125, "beta": 103.41}, "sites": [["Mn", "4g", 0, 0.1667, 0], ["P", "4i", 0.4575, 0, 0.8979], ["S", "4i", 0.2439, 0, 0.1508], ["S", "8j", 0.2223, 0.3405, 0.1508]], "relaxed_in": "B3LYP", "starting_structure": "a calculated one from the Materials Project", "before_relaxation": {"space_group": "C2/m", "cell": {"a": 6.076, "b": 10.515, "c": 7.053, "beta": 106.48}, "sites": [["Mn", "4g", 0, 0.1668, 0], ["P", "4i", 0.4462, 0, 0.8378], ["S", "4i", 0.2564, 0, 0.2391], ["S", "8j", 0.2405, 0.3387, 0.2391]]}}, "notes_on_the_results": {"notes": ["Relaxed MnPS₃: space group C2/m, 10 atoms in the primitive cell, 35.93 Å³ per atom, 1.68 g/cm³", "Neighbours: Mn has 6 S at 2.67 Å [MnS₆ octahedron, angles 86 to 96°]. P has 3 S at 2.04 Å and 1 P at 2.21 Å. S1 has 1 P at 2.04 Å and 2 Mn at 2.67 Å. S2 has 1 P at 2.04 Å and 2 Mn at 2.67 Å. The shortest Mn–Mn distance is 3.57 Å.", "The strongest bonds, judged by their lengths, form layers, and the shortest contact between those is S–S at 7.68 Å.", "Formation energy: −0.681 eV per atom, from antiferromagnetic δ-Mn (space group Im-3m, not its usual form), black P (space group Cmce; measured enthalpies usually start from red P or else from white P, which lies higher) and orthorhombic S₈ (space group Fddd).", "Magnetism: antiferromagnetic, with no net moment. Spins are opposed in all of the Mn–Mn pairs at 3.57 Å. The spins form alternating (010) layers, 1.8 to 3.6 Å apart. The moments within atomic spheres, whose radii are about 0.4 of each atom's shortest bond and so grow with it, are Mn ±4.46 μB. r²SCAN searched the magnetic orders from 12 collinear starts, and its best with opposed spins was then relaxed in B3LYP, as were parallel spins. In B3LYP it lies 36 meV per Mn below them. In r²SCAN itself, the best order with opposed spins lies 54 meV per Mn below parallel spins.", "r²SCAN had relaxed the crystal to 21.49 Å³ per atom.", "Band gap (B3LYP): 3.55 eV, direct, at a point near k = (0.33, 1, −0.22). On this structure r²SCAN's gap is 2.27 eV, and direct. Here k is in the reciprocal axes of the conventional cell."], "on_the_method": {"caveats": ["Its layers, chains or molecules are all but unbound in this functional, so its volume probably depends on where the relaxation stopped."]}}, "run_times": {"this_calculation": ["r²SCAN single point, 5 runs (10 atoms, spin-polarised): from 9 s (45 k-points) to 22 s (18 k-points) on 4 vCPUs, summing to 70 s.", "r²SCAN single point, 13 runs (spin-polarised): from 5 s (20 atoms, 32 k-points, light settings) to 15 s (10 atoms, 120 k-points) on 16 vCPUs, summing to 95 s.", "r²SCAN relaxation, 4 runs (10 atoms, spin-polarised): from 10 s (180 k-points, 2 steps) to 66 s (80 k-points, 9 steps) on 16 vCPUs, summing to 1.8 min.", "B3LYP single point, 2 runs (10 atoms, 3×3×3 k-mesh, spin-polarised): 12 to 20 s each on 16 vCPUs (AMD EPYC).", "PBEsol+U single point, 2 runs (10 atoms, 18 k-points, spin-polarised): 9 to 10 s each on 4 vCPUs (Intel Xeon).", "B3LYP single point, 2 runs (10 atoms, 3×3×3 k-mesh, spin-polarised): 52 to 65 s each on 16 vCPUs (AMD EPYC).", "B3LYP relaxation, 4 runs (10 atoms, spin-polarised): from 29 s (18 k-points, 2 steps) to 3.2 min (3×3×3 k-mesh, 22 steps) on 16 vCPUs, summing to 7.4 min.", "r²SCAN single point with band energies, 2 runs (10 atoms, 120 k-points, spin-polarised): 12 s (bands at 33 k-points) and 23 s (bands at 69 k-points) on 16 vCPUs (AMD EPYC).", "B3LYP single point with band energies (10 atoms, 24 k-points, bands at 3 k-points, spin-polarised): 53 s on 16 vCPUs (AMD EPYC).", "Together these used 4.0 vCPU-hours."]}}